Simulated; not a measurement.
{"formula": "MgPd2Zn2Ga2", "space_group": "R-3m", "property": "electric field gradients and quadrupole couplings", "method": {"name": "r²SCAN", "program": "our DFT code", "known_error": "In our tests on 74 crystals, 83 quadrupole couplings of various elements lay typically 10% from the measured ones, and within 25% four times in five, though small ones can be far off."}, "notes": ["The gradients are for atoms at rest. Vzz is the tensor's principal value of largest size. A coupling is the size of eQVzz/h, for the isotope's tabulated quadrupole moment Q (Stone, IAEA, INDC(NDS)-0833, 2021).", "The gradient at Pd is what is left of large parts that cancel. In our repeats of gradients over 0.3 × 10²¹ V/m² that passed our other checks, our DFT code's and VASP's sizes differed by over a quarter at 3 of 36 sites of Pd and 12 of 55 of Pt."], "caution": "Some of these results are doubtful; see the notes after them.", "values": {"sites": {"Mg": {"Vzz_1e21_V_per_m2": 0.19, "asymmetry": 0.0, "isotope": "25Mg", "quadrupole_coupling_size_MHz": 0.897, "highest_NQR_line_MHz": 0.269}, "Pd": {"Vzz_1e21_V_per_m2": 2.82, "asymmetry": 0.0, "isotope": "105Pd", "quadrupole_coupling_size_MHz": 44.9, "highest_NQR_line_MHz": 13.5}, "Zn": {"Vzz_1e21_V_per_m2": -2.41, "asymmetry": 0.0, "isotope": "67Zn", "quadrupole_coupling_size_MHz": 7.1, "highest_NQR_line_MHz": 2.13}, "Ga": {"Vzz_1e21_V_per_m2": 9.83, "asymmetry": 0.0, "Vzz_axis": "along c", "isotope": "69Ga", "quadrupole_coupling_size_MHz": 40.6, "highest_NQR_line_MHz": 20.3}}}, "structure": {"cell": {"a": 4.332, "c": 20.238}, "sites": [["Mg", "3a", 0, 0, 0], ["Pd", "6c", 0, 0, 0.2621], ["Zn", "6c", 0, 0, 0.1359], ["Ga", "6c", 0, 0, 0.4044]], "relaxed_in": "r²SCAN", "starting_structure": "a calculated one from the Alexandria database"}, "ground_state": {"method": "r²SCAN", "program": "our DFT code", "energy_above_hull_meV_per_atom": 39, "magnetic_order": "none"}, "notes_on_the_results": {"notes": ["By Löwdin's projections, Ga's p orbital along the axis of Vzz holds 0.84 electrons, and the two across it 1.03 each on average. These counts move charge from anions to cations, so they compare only between sites with like neighbours, and to about 0.03 electron. In our tests an imbalance of under 0.2 electron followed the gradient poorly.", "At Mg, Pd and Zn, a coarser mesh of k-points may change the gradient by up to a quarter, or by 0.04 × 10²¹ V/m² where it is small."]}, "run_times": {"this_property": ["Our DFT code, r²SCAN single point with electric field gradients (7 atoms, 4,000 k-points): 15 s on 16 vCPUs (AMD EPYC).", "Our DFT code, r²SCAN single point with electric field gradients (7 atoms, 2,048 k-points): 32 s on 4 vCPUs (AMD EPYC).", "Our DFT code, r²SCAN single point (7 atoms, 864 k-points): 19 s on 4 vCPUs (AMD EPYC).", "Together these used 7.4 vCPU-minutes."]}}